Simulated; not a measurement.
{"formula": "ScMg2Bi", "space_group": "P4/mmm", "property": "relaxed structure and formation energy", "method": {"name": "r²SCAN", "program": "dft", "known_error": "On compounds other than oxides and halides in our tests, it missed measured formation enthalpies by 0.06 eV per atom and volumes by 1.6% on average. Its competing phases and elements may have used any of our builds. Put on one zero, their energies agreed within 0.13 meV per atom in nine of ten, but about one magnetic run in fifty ended in another state."}, "notes": ["A learned potential took the relaxation's first steps, and DFT finished it. No distortion of lower symmetry was looked for, except any that an order of spins or orbitals brings, so the crystal may be unstable against one.", "The values with spin–orbit coupling rest on a further run, with no atom moved. All the others leave it out. In our tests on four compounds of Pb, formation energies lay 0.12 eV per atom below measured enthalpies on average without the coupling, and 0.03 below with it.", "The hull is built from a list of measured and predicted phases of these elements, in the same method. Most of those were relaxed by a learned potential and then loosely by DFT, which in a few left the potential's cell as it was.", "In our tests the cohesive energies of 22 transition metals missed by 0.4 eV per atom on average, and a compound carries its elements' errors in proportion.", "Without spin–orbit coupling, which lowers free atoms of Tl, Pb, Bi and Po, the cohesive energy is too high.", "The states at the Fermi level are averaged over about 0.1 eV.", "The formation energy is relative to hcp Sc (ferromagnetic in r²SCAN, unlike the real metal; the moments lower that metal by about 40 meV per Sc atom), hcp Mg and rhombohedral Bi.", "Our list of phases has no other structure of this formula, so none was compared."], "values": {"formation_energy_eV_per_atom": -0.278, "energy_above_hull_meV_per_atom": 147, "cohesive_energy_eV_per_atom": 2.71, "band_gap_eV": 0.0, "states_at_fermi_level_per_eV_per_atom": 0.68, "unenhanced_sommerfeld_coefficient_mJ_per_K2_per_mol_of_atoms": 1.6, "density_g_per_cm3": 5.39, "volume_Å3_per_atom": 23.32, "magnetic_order": "none", "list_of_orders": [{"order": "spins opposed in half of the Sc–Sc pairs at 4.42 Å (0.3 μB on Sc)", "energy_meV_per_magnetic_atom": -4.9}, {"order": "parallel spins (0.2 μB on Sc)", "energy_meV_per_magnetic_atom": -4.3}, {"order": "no moments", "energy_meV_per_magnetic_atom": 0}], "formation_energy_with_spin_orbit_eV_per_atom": -0.25, "band_gap_with_spin_orbit_eV": 0.0, "states_at_fermi_level_with_spin_orbit_per_eV_per_atom": 0.69, "dimensions_of_bonding": 3, "is_polar": false, "nearest_neighbours_Å": {"Mg–Mg": 3.13, "Sc–Bi": 3.13}, "neighbours": {"Sc": "4 Bi at 3.13 Å and 8 Mg at 3.25 Å", "Mg": "4 Mg at 3.13 Å, 4 Sc at 3.25 Å and 4 Bi at 3.25 Å [cuboctahedron]", "Bi": "4 Sc at 3.13 Å and 8 Mg at 3.25 Å [cuboctahedron]"}, "lowest_mixture_of_other_formulas": [{"formula": "ScBi", "space_group": "P6_3/mmc", "share_of_atoms": 0.5, "formation_energy_eV_per_atom": -0.85, "structure_is_from": "our own calculations"}, {"formula": "Mg", "share_of_atoms": 0.5}], "energy_above_that_mixture_meV_per_atom": 147}, "structure": {"cell": {"a": 4.431, "c": 4.751}, "sites": [["Sc", "1a", 0, 0, 0], ["Mg", "2e", 0, 0.5, 0.5], ["Bi", "1c", 0.5, 0.5, 0]], "relaxed_in": "r²SCAN", "before_relaxation": {"source": "a calculated one from the Alexandria database", "space_group": "P4/mmm", "cell": {"a": 4.446, "c": 4.824}, "sites": [["Sc", "1a", 0, 0, 0], ["Mg", "2e", 0, 0.5, 0.5], ["Bi", "1c", 0.5, 0.5, 0]]}}, "notes_on_the_results": {"notes": ["This is the lowest state found from seven collinear starts. The list's distances and energies, per Sc, are from rougher runs with fewer k-points, on the structure relaxed from parallel spins. With the two compared states relaxed and with the full k-points, none of them keeps its moments."]}, "run_times": {"relaxation_and_ground_state": ["The learned potential PET-MAD, first guess at the structure, which DFT may not use (4 atoms): 10 s on 4 vCPUs (AMD EPYC).", "r²SCAN single point, 12 runs: from 6 s (4 atoms, 320 k-points, light settings) to 26 s (8 atoms, 160 k-points, spin-polarised, light settings) on 4 vCPUs (Intel Xeon), summing to 2.6 min.", "r²SCAN single point, 2 runs (8 atoms, 1,152 k-points, spin-polarised): 35 to 66 s each on 16 vCPUs (Intel Xeon).", "r²SCAN relaxation (4 atoms, 392 k-points, 5 steps): 16 s on 4 vCPUs (Intel Xeon).", "r²SCAN relaxation, 4 runs (4 atoms, 5 steps): from 8 s (2,178 k-points) to 25 s (2,304 k-points, spin-polarised) on 16 vCPUs (Intel Xeon), summing to 65 s.", "r²SCAN single point with band energies (4 atoms, 490 k-points, bands at 228 k-points): 19 s on 4 vCPUs (Intel Xeon).", "r²SCAN single point with density of states (4 atoms, 1,458 k-points): 23 s on 4 vCPUs (Intel Xeon).", "r²SCAN+SOC single point with density of states (4 atoms, 1,458 k-points): 15 s on 16 vCPUs (Intel Xeon).", "Together these used 63 vCPU-minutes."]}}